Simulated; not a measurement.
{"formula": "Rb3Na2I3Cl2", "space_group": "I4/mmm", "property": "Bader charges", "method": {"name": "r²SCAN+rVV10, with Bader's analysis of the density", "program": "our DFT code", "known_error": "In our tests on over 100 crystals, our DFT code's and VASP's mean charges of an element differed by 0.01 e in the median, and by about 0.3 e at most, in perchlorates, where our DFT code's match a calculation with all the electrons."}, "notes": ["A Bader charge is not an oxidation state: in a salt it's usually smaller, and in an alloy it also counts how the atoms share the space.", "Our own script averages the atoms' charges, and gives any maximum of the density on a bond between two like atoms of a non-metal or metalloid to those atoms.", "The values leave out spin–orbit coupling.", "The remaining notes are on the crystal's structure and ground state.", "The gap of a halide in r²SCAN+rVV10 is typically 25 to 35% too narrow, by our tests.", "With spin–orbit coupling a gap in r²SCAN+rVV10 is usually too narrow, so it needn't be nearer the real one than the gap without."], "values": {"mean_charges_e": {"Rb": 0.83, "Na": 0.88, "I": -0.83, "Cl": -0.88}, "mean_basin_volumes_Å3": {"Rb": 30.6, "Na": 10.5, "I": 66.3, "Cl": 39.7}}, "structure": {"cell": {"a": 5.165, "c": 29.855}, "sites": [["Rb", "2a", 0, 0, 0], ["Rb", "4e", 0, 0, 0.3806], ["Na", "4d", 0, 0.5, 0.25], ["I", "2b", 0, 0, 0.5], ["I", "4e", 0, 0, 0.1272], ["Cl", "4e", 0, 0, 0.2742]], "relaxed_in": "r²SCAN+rVV10", "starting_structure": "a calculated one from the Alexandria database"}, "ground_state": {"method": "r²SCAN+rVV10", "program": "our DFT code", "energy_above_hull_meV_per_atom": 63, "magnetic_order": "none"}, "run_times": {"this_property": ["Our DFT code, r²SCAN+rVV10 single point with Bader charges (10 atoms, 100 k-points): 35 s on 4 vCPUs (Intel Xeon)."]}}